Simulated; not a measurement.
{"formula": "C12H10Li2N4O10", "space_group": "P2_1/m", "property": "band gap", "method": {"name": "HSE06, without phonons or spin–orbit coupling, but for the values that name the coupling", "program": "dft", "known_error": "In our tests on 150 semiconductors to which it gave 1 to 4 eV, HSE06 missed the measured gap by 0.3 eV on average, and was up to about 1 eV too narrow in ionic ones."}, "notes": ["Coordinates of k are in the reciprocal axes of the conventional cell."], "structure": {"cell": {"a": 3.428, "b": 12.061, "c": 8.392, "beta": 100.73}, "sites": [["Li", "2e", 0.1343, 0.25, -0.0014], ["C", "4f", 0.1984, 0.0529, 0.7869], ["C", "4f", 0.2587, 0.1552, 0.6918], ["C", "4f", 0.3526, 0.1554, 0.5372], ["O", "2e", 0.6948, 0.25, 0.1205], ["O", "4f", 0.0921, 0.0762, 0.9231], ["O", "4f", 0.2468, 0.5398, 0.7325], ["N", "2e", 0.2122, 0.25, 0.766], ["N", "2e", 0.3996, 0.25, 0.4606], ["H", "2a", 0, 0, 0], ["H", "4f", 0.2774, 0.6845, 0.8095], ["H", "4f", 0.3901, 0.0796, 0.4728]], "relaxed_in": "r²SCAN+rVV10", "starting_structure": "a measured one from the Crystallography Open Database"}, "values": {"band_gap_eV": 3.93, "gap_type": "indirect", "valence_top_at": "Γ", "conduction_bottom_at": "zone-boundary point k = (0.5, 0, 0)", "least_direct_gap_eV": 4.05, "least_direct_gap_at": "zone-boundary point k = (0.5, 0, 0)", "band_gap_with_spin_orbit_eV": 3.93}, "ground_state": {"method": "r²SCAN+rVV10", "program": "dft", "energy_above_hull_meV_per_atom": 178, "band_gap_eV": 2.74, "magnetic_order": "none"}, "notes_on_the_results": {"notes": ["Spin–orbit coupling doesn't change the gap in r²SCAN on this structure, and so is taken not to change HSE06's.", "The remaining notes are on the crystal's structure and ground state.", "Its volume ends 7% smaller than in the measured structure from which it began. The calculation leaves out thermal and zero-point expansion."]}, "run_times": {"this_property": ["HSE06 single point with band energies (38 atoms, 28 k-points, bands at 7 k-points): 40 s on 16 vCPUs (AMD EPYC).", "r²SCAN single point (38 atoms, 28 k-points): 15 s on 4 vCPUs (AMD EPYC).", "r²SCAN single point (38 atoms, 132 k-points): 10 s on 16 vCPUs (AMD EPYC).", "r²SCAN single point with band energies, 2 runs (38 atoms, 28 k-points): 8 s (bands at 30 k-points) and 14 s (bands at 99 k-points) on 16 vCPUs (AMD EPYC).", "r²SCAN+SOC single point with band energies (38 atoms, 28 k-points, with a search for the band edges over many further k-points): 20 s on 16 vCPUs (AMD EPYC).", "Together these used 26 vCPU-minutes.", "Of these, the runs added for a study of the band edges with spin–orbit coupling (methods run: r²SCAN, r²SCAN+SOC) used 15 vCPU-minutes.", "A calculation may also rest on runs that weren't added for it."]}}